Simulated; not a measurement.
{"formula": "SnB2S4", "space_group": "Cccm", "property": "phonon spectrum", "method": {"name": "harmonic phonons by finite displacements in r²SCAN", "program": "Our DFT code for the forces and phonopy 4.13 for the interpolation, with our own scripts for the force constants and sums", "known_error": "In our tests of r²SCAN, 11 of 136 crystals with a measured structure had an imaginary mode, and in 7 crystals whose lowest mode was at 20i to 73i cm⁻¹, VASP's lay within 9 cm⁻¹ of it."}, "notes": ["The force constants are from frozen waves at 6 distinct wavevectors, on a superlattice that is at least 10 Å across.", "The LO–TO splitting is from Born charges and ε∞ found by perturbation theory in our DFT code with r²SCAN.", "The zone's boundary is listed only where a wave doubles the cell.", "The dispersion's lines are in the reciprocal axes of the conventional cell, and run from Γ up to the wave that doubles the primitive cell. A point with * is interpolated, which is least sure for the lowest branches, and can make a real mode imaginary. At ζ = 0 the longitudinal modes have their shift for that direction. A mode with * that lies below the lowest calculated one may be the interpolation's own error.", "A negative frequency is an imaginary one.", "Wavevectors q are in the reciprocal axes of the conventional cell. After ≡ comes the shortest equivalent one.", "The values leave out spin–orbit coupling.", "The remaining notes are on the crystal's structure and ground state.", "The gap in r²SCAN is typically 20 to 30% too narrow, by our tests."], "caution": "Some of these results are doubtful; see the notes after them.", "values": {"has_imaginary_modes": true, "most_imaginary_frequency_cm-1": -27, "most_imaginary_at": "Γ", "highest_frequency_cm-1": 782, "optical_frequencies_at_gamma_cm-1": [-27, 29, 37, 60, 60, 76, 85, 92, 119, 132, 150, 220, 230, 251, 257, 262, 264, 269, 273, 277, 284, 376, 377, 380, 380, 422, 425, 566, 567, 571, 573, 605, 606, 670, 670, 676, 688, 777, 780], "frequencies_at_zone_boundary_cm-1": {"q = (1, 0, 0) ≡ (0, 1, 0)": [-25, 50, 63, 64, 65, 81, 82, 110, 114, 116, 118, 132, 142, 146, 221, 246, 250, 255, 257, 257, 257, 258, 260, 294, 370, 375, 380, 394, 421, 421, 567, 568, 572, 572, 608, 610, 665, 686, 688, 695, 766, 782], "q = (0, 0, 1/2)": [-24, -24, 33, 33, 47, 47, 75, 75, 81, 81, 121, 121, 145, 145, 230, 230, 258, 258, 263, 263, 269, 269, 281, 281, 378, 378, 379, 379, 424, 424, 567, 567, 572, 572, 606, 606, 673, 673, 686, 686, 778, 778], "q = (1/2, 1/2, 0)": [-14, 21, 43, 59, 74, 78, 101, 114, 118, 141, 172, 175, 176, 177, 179, 196, 211, 216, 253, 255, 260, 266, 315, 318, 319, 321, 412, 414, 418, 420, 593, 593, 594, 599, 649, 655, 655, 664, 698, 704, 705, 745], "q = (1/2, 1/2, 1/2)": [26, 42, 50, 53, 68, 69, 95, 119, 124, 140, 175, 177, 179, 179, 188, 199, 202, 211, 256, 257, 259, 263, 314, 318, 319, 320, 415, 415, 417, 417, 593, 594, 594, 599, 648, 655, 656, 660, 704, 705, 716, 725], "q = (1, 0, 1/2) ≡ (0, 1, 1/2)": [44, 44, 57, 57, 92, 92, 94, 94, 100, 100, 116, 116, 149, 149, 236, 236, 254, 254, 257, 257, 258, 258, 276, 276, 373, 373, 388, 388, 421, 421, 568, 568, 572, 572, 609, 609, 674, 674, 691, 691, 775, 775]}, "dispersion_cm-1": {"(ζ, 0, 0)": {"ζ = 0": [-27, 0, 0, 0, 29, 37, 60, 76, 82, 92, 93, 119, 132, 150, 220, 231, 254, 257, 262, 264, 269, 273, 277, 284, 376, 377, 380, 380, 422, 425, 566, 567, 571, 573, 606, 645, 669, 676, 688, 723, 777, 780], "ζ = 1/2*": [-27, 36, 53, 55, 70, 77, 113, 115, 117, 130, 174, 176, 177, 180, 191, 197, 201, 208, 253, 254, 260, 268, 307, 312, 325, 327, 412, 415, 418, 419, 593, 593, 596, 597, 652, 652, 656, 662, 700, 703, 719, 735], "ζ = 2/3*": [-31, 48, 55, 63, 71, 85, 113, 116, 118, 129, 173, 177, 183, 184, 192, 193, 200, 202, 215, 224, 297, 301, 307, 311, 324, 333, 404, 411, 418, 420, 585, 586, 588, 591, 645, 649, 657, 671, 680, 689, 743, 748], "ζ = 1": [-25, 50, 63, 64, 65, 81, 82, 110, 114, 116, 118, 132, 142, 146, 221, 246, 250, 255, 257, 257, 257, 258, 260, 294, 370, 375, 380, 394, 421, 421, 567, 568, 572, 572, 608, 610, 665, 686, 688, 695, 766, 782]}, "(0, ζ, 0)": {"ζ = 0": [-27, 0, 0, 0, 29, 60, 60, 76, 85, 88, 119, 132, 144, 150, 220, 231, 251, 257, 262, 268, 269, 273, 277, 284, 376, 377, 380, 383, 422, 425, 566, 567, 571, 573, 605, 607, 669, 670, 688, 688, 777, 780], "ζ = 1/2*": [15, 41, 43, 46, 67, 75, 76, 94, 97, 99, 116, 121, 142, 146, 228, 236, 249, 249, 257, 264, 269, 271, 273, 282, 373, 378, 378, 389, 421, 424, 567, 567, 570, 572, 607, 608, 667, 679, 687, 691, 774, 779], "ζ = 1": [-25, 50, 63, 64, 65, 81, 82, 110, 114, 116, 118, 132, 142, 146, 221, 246, 250, 255, 257, 257, 257, 258, 260, 294, 370, 375, 380, 394, 421, 421, 567, 568, 572, 572, 608, 610, 665, 686, 688, 695, 766, 782]}, "(0, 0, ζ)": {"ζ = 0": [-27, 0, 0, 0, 29, 37, 60, 76, 85, 92, 119, 132, 146, 150, 220, 231, 251, 257, 264, 266, 269, 273, 277, 284, 376, 377, 380, 380, 422, 425, 566, 567, 571, 573, 605, 606, 670, 676, 682, 688, 777, 780], "ζ = 1/4*": [-28, 6, 22, 24, 39, 40, 57, 82, 84, 96, 104, 140, 142, 146, 224, 232, 253, 259, 262, 265, 269, 271, 278, 283, 376, 378, 379, 380, 423, 425, 567, 567, 571, 572, 605, 606, 670, 675, 683, 688, 777, 779], "ζ = 1/2": [-24, -24, 33, 33, 47, 47, 75, 75, 81, 81, 121, 121, 145, 145, 230, 230, 258, 258, 263, 263, 269, 269, 281, 281, 378, 378, 379, 379, 424, 424, 567, 567, 572, 572, 606, 606, 673, 673, 686, 686, 778, 778]}}, "density_of_states": {"bin_width_cm-1": 40, "percent_of_modes": [3, 9, 9, 6, 7, 9, 5, 8, 3, 3, 8, 0, 0, 0, 10, 3, 7, 5, 2, 2], "percent_imaginary": 0.9}, "mean_frequency_cm-1": null, "zero_point_energy_meV_per_atom": null, "vibrational_entropy_J_per_K_mol_atoms": null, "isochoric_heat_capacity_J_per_K_mol_atoms": null}, "structure": {"cell": {"a": 5.167, "b": 10.068, "c": 10.076}, "sites": [["Sn", "4a", 0, 0, 0.25], ["B", "8l", 0.0004, 0.2542, 0], ["S", "8k", 0.25, 0.25, 0.1428], ["S", "8l", 0.2439, 0.8923, 0]], "relaxed_in": "r²SCAN", "starting_structure": "a calculated one, made by putting other elements into a structure from the Materials Project or the Crystallography Open Database and relaxing it with the learned potential PET-OMat"}, "ground_state": {"method": "r²SCAN", "program": "our DFT code", "energy_above_hull_meV_per_atom": 47, "magnetic_order": "none"}, "notes_on_the_results": {"notes": ["There are imaginary modes at 4 of the 6 wavevectors that were calculated. The lowest calculated mode is 27i cm⁻¹ at Γ. It has 99% of its kinetic energy on Sn, and moves the atoms mostly along b. Sn moves furthest. So the crystal would distort at 0 K, unless zero-point motion prevents it. Heat can make such a structure stable, which harmonic phonons can't show.", "The optical frequencies at Γ are without the shift of the longitudinal modes, which takes none above the highest.", "The sums over the modes don't count as values, since they need every mode to be real. With every imaginary mode, which is 0.9% of all, taken as a real one of the same size, the sums over the zone give a mean frequency of 334 cm⁻¹, a zero-point energy of 62.0 meV per atom, and at 298 K an entropy of 24.6 and a heat capacity of 19.4 J/(K·mol of atoms). The lowest gap in the spectrum runs from 425 to 566 cm⁻¹.", "The remaining notes are on the crystal's structure and ground state.", "Another structure of this formula, one built by analogy with a form of SrB₂S₄, in space group P2_1/c, lies 27 meV per atom below the crystal."]}, "run_times": {"this_property": ["Our DFT code, r²SCAN single point (14 atoms, 128 k-points): 18 s on 4 vCPUs (AMD EPYC).", "Our DFT code, r²SCAN single point, 57 runs: from 9 s (14 atoms, 128 k-points) to 22 s (28 atoms, 64 k-points) on 16 vCPUs, summing to 15 min.", "Our DFT code, r²SCAN DFPT permittivity and Born charges with their ground state (14 atoms, 81 k-points, further k-points of its own for the field's response): 18 s on 16 vCPUs (AMD EPYC).", "phonopy, phonon spectrum and thermal properties from given force constants (14 atoms): 3 s on 4 vCPUs (AMD EPYC).", "phonopy, phonon density of states from given force constants (14 atoms): 2 s on 4 vCPUs (AMD EPYC).", "phonopy, phonon dispersion from given force constants (14 atoms): 2 s on 4 vCPUs (AMD EPYC).", "Together these used 4.1 vCPU-hours."]}}